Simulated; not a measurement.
{"material": "amorphous Zr₀.₆Al₀.₄O₁.₁N₀.₄₇ on 4H-SiC", "family": "amorphous insulators on GaN and silicon carbide", "design": {"channel": "4H-SiC", "host": "Zr", "guest": "Al", "share": 0.4, "nitrogen": 0.3}, "what": "one periodic stack of amorphous Zr₀.₆Al₀.₄O₁.₁N₀.₄₇ and 4H-SiC(0001), with two interfaces", "formula": "Al16Zr24C120H24N22O51Si120", "method": "Quenched from the melt with the learned potential PET-MAD, and partly relaxed in r²SCAN with the channel's inner planes held. The barriers use this stack's line-up, HSE06 edges for the channel, and dielectric-dependent PBE0 edges for the vibrating glass. The channel is two mirrored halves, whose backs are capped with hydrogen and face each other across a gap.", "check_against_measurements": {"summary": "Barriers for holes were compared with 18 photoemission values from three groups, mostly of simple oxides on GaN. A change of insulator within one group's values was 0.63 eV off, against 1.03 eV for predicting no change, but among the metal oxides alone it was hardly better than predicting no change. Barriers for electrons failed the same check (1.6 eV off, no better than no change), and oxynitrides, the interface's own dipole and the other properties are unchecked.", "properties": {"barrier for holes": {"bar": "missed, with an error in a change of 0.63 eV, where 0.5 was allowed and predicting no change gives 1.03", "least_change_taken_as_resolved": "0.65 eV"}}, "failed": {"barrier for electrons": "an error in a change of 1.63 eV, against a bar of 0.50 and 1.60 for predicting no change"}}, "known_limit": "Against 12 measured cases on GaN and SiC, ten of this method's conduction edges were within about 0.8 eV, as often high as low. MgO's was about 3 eV too low, and that of an oxide of Al and Ti 1.5 eV too high. So a change in the barrier for electrons between insulators was no better than predicting none.", "caveats": ["By our own rule, a cell is partly crystallised if its cations' strongest Bragg peak is over half a perfect crystal's. Glassy ones have 0.15 to 0.4 of it, and some lie between.", "The hybrid's gaps of these glasses can miss those of real films by about 2 eV either way. Silica's is 9.9 eV against a measured 8.9 (Afanas'ev and Stesmans, 2000), and MgO's barriers on GaN are 2.3 eV for holes and 0.1 for electrons, against a measured 1.2 and 2.8 (Supardan and colleagues, 2019)."], "quench_ps": 13.8, "partly_crystallised": false, "strongest_bragg_peak_of_the_cations": 0.273, "barriers_ev": {"electrons": -0.219, "holes": 1.154}, "r2scan_gap_at_one_k_point_ev": 2.396, "largest_force_left_ev_angstrom": 0.124, "structure_from_learned_potential": {"lattice_angstrom": [[9.228, 5.328, 0.0], [-9.228, 5.328, 0.0], [0.0, 0.0, 43.566]], "sites_fractional": [["Si", 0.9957, 0.5032, 0.6301], ["Si", 0.1608, 0.8342, 0.6279], ["Si", 0.9957, 0.0069, 0.6291], ["Si", 0.1683, 0.3371, 0.6293], ["Si", 0.3302, 0.6711, 0.6289], ["Si", 0.3268, 0.1638, 0.6297], ["Si", 0.4982, 0.5052, 0.6293], ["Si", 0.6666, 0.8366, 0.6312], ["Si", 0.4949, 0.0031, 0.631], ["Si", 0.663, 0.3382, 0.6285], ["Si", 0.8315, 0.6696, 0.6269], ["Si", 0.826, 0.1713, 0.6295], ["C", 0.1629, 0.6683, 0.6144], ["C", 0.33, 0.9998, 0.6149], ["C", 0.1641, 0.1682, 0.6143], ["C", 0.3328, 0.5051, 0.6144], ["C", 0.4998, 0.8383, 0.6164], ["C", 0.4941, 0.3348, 0.6157], ["C", 0.6646, 0.6701, 0.6146], ["C", 0.8291, 0.0047, 0.6152], ["C", 0.6604, 0.1689, 0.615], ["C", 0.8303, 0.5018, 0.6138], ["C", 0.9969, 0.8391, 0.6144], ["C", 0.9972, 0.3356, 0.6163], ["Si", 0.166, 0.6666, 0.5712], ["Si", 0.3331, 0.9999, 0.5714], ["Si", 0.1663, 0.1667, 0.5713], ["Si", 0.3334, 0.5009, 0.5713], ["Si", 0.5003, 0.8346, 0.5721], ["Si", 0.4986, 0.3336, 0.5717], ["Si", 0.6659, 0.6673, 0.5713], ["Si", 0.8325, 0.0008, 0.5716], ["Si", 0.6654, 0.1665, 0.5715], ["Si", 0.8329, 0.5, 0.571], ["Si", 0.9997, 0.8348, 0.571], ["Si", 0.9995, 0.3336, 0.572], ["C", 0.1667, 0.5, 0.5569], ["C", 0.3333, 0.8333, 0.5569], ["C", 0.1667, 1.0, 0.5569], ["C", 0.3333, 0.3333, 0.5569], ["C", 0.5, 0.6667, 0.5569], ["C", 0.5, 0.1667, 0.5569], ["C", 0.6667, 0.5, 0.5569], ["C", 0.8333, 0.8333, 0.5569], ["C", 0.6667, 1.0, 0.5569], ["C", 0.8333, 0.3333, 0.5569], ["C", 0.0, 0.6667, 0.5569], ["C", 0.0, 0.1667, 0.5569], ["Si", 0.1667, 0.5, 0.5134], ["Si", 0.3333, 0.8333, 0.5134], ["Si", 0.1667, 1.0, 0.5134], ["Si", 0.3333, 0.3333, 0.5134], ["Si", 0.5, 0.6667, 0.5134], ["Si", 0.5, 0.1667, 0.5134], ["Si", 0.6667, 0.5, 0.5134], ["Si", 0.8333, 0.8333, 0.5134], ["Si", 0.6667, 1.0, 0.5134], ["Si", 0.8333, 0.3333, 0.5134], ["Si", 0.0, 0.6667, 0.5134], ["Si", 0.0, 0.1667, 0.5134], ["C", 0.1667, 0.6667, 0.499], ["C", 0.3333, 0.0, 0.499], ["C", 0.1667, 0.1667, 0.499], ["C", 0.3333, 0.5, 0.499], ["C", 0.5, 0.8333, 0.499], ["C", 0.5, 0.3333, 0.499], ["C", 0.6667, 0.6667, 0.499], ["C", 0.8333, 0.0, 0.499], ["C", 0.6667, 0.1667, 0.499], ["C", 0.8333, 0.5, 0.499], ["C", 0.0, 0.8333, 0.499], ["C", 0.0, 0.3333, 0.499], ["Si", 0.1667, 0.6667, 0.4556], ["Si", 0.3333, 0.0, 0.4556], ["Si", 0.1667, 0.1667, 0.4556], ["Si", 0.3333, 0.5, 0.4556], ["Si", 0.5, 0.8333, 0.4556], ["Si", 0.5, 0.3333, 0.4556], ["Si", 0.6667, 0.6667, 0.4556], ["Si", 0.8333, 0.0, 0.4556], ["Si", 0.6667, 0.1667, 0.4556], ["Si", 0.8333, 0.5, 0.4556], ["Si", 0.0, 0.8333, 0.4556], ["Si", 0.0, 0.3333, 0.4556], ["C", 1.0, 0.5, 0.4413], ["C", 0.1667, 0.8333, 0.4413], ["C", 0.0, 0.0, 0.4413], ["C", 0.1667, 0.3333, 0.4413], ["C", 0.3333, 0.6667, 0.4413], ["C", 0.3333, 0.1667, 0.4413], ["C", 0.5, 0.5, 0.4413], ["C", 0.6667, 0.8333, 0.4413], ["C", 0.5, 1.0, 0.4413], ["C", 0.6667, 0.3333, 0.4413], ["C", 0.8333, 0.6667, 0.4413], ["C", 0.8333, 0.1667, 0.4413], ["Si", 1.0, 0.5, 0.3979], ["Si", 0.1667, 0.8333, 0.3979], ["Si", 0.0, 0.0, 0.3979], ["Si", 0.1667, 0.3333, 0.3979], ["Si", 0.3333, 0.6667, 0.3979], ["Si", 0.3333, 0.1667, 0.3979], ["Si", 0.5, 0.5, 0.3979], ["Si", 0.6667, 0.8333, 0.3979], ["Si", 0.5, 1.0, 0.3979], ["Si", 0.6667, 0.3333, 0.3979], ["Si", 0.8333, 0.6667, 0.3979], ["Si", 0.8333, 0.1667, 0.3979], ["C", 0.1667, 0.6667, 0.3834], ["C", 0.3333, 0.0, 0.3834], ["C", 0.1667, 0.1667, 0.3834], ["C", 0.3333, 0.5, 0.3834], ["C", 0.5, 0.8333, 0.3834], ["C", 0.5, 0.3333, 0.3834], ["C", 0.6667, 0.6667, 0.3834], ["C", 0.8333, 0.0, 0.3834], ["C", 0.6667, 0.1667, 0.3834], ["C", 0.8333, 0.5, 0.3834], ["C", 0.0, 0.8333, 0.3834], ["C", 0.0, 0.3333, 0.3834], ["H", 0.1667, 0.6667, 0.3588], ["H", 0.3333, 0.0, 0.3588], ["H", 0.1667, 0.1667, 0.3588], ["H", 0.3333, 0.5, 0.3588], ["H", 0.5, 0.8333, 0.3588], ["H", 0.5, 0.3333, 0.3588], ["H", 0.6667, 0.6667, 0.3588], ["H", 0.8333, 0.0, 0.3588], ["H", 0.6667, 0.1667, 0.3588], ["H", 0.8333, 0.5, 0.3588], ["H", 0.0, 0.8333, 0.3588], ["H", 0.0, 0.3333, 0.3588], ["Si", 0.0031, 0.4972, 0.9989], ["Si", 0.1706, 0.8324, 0.9985], ["Si", 0.007, 0.0014, 0.9993], ["Si", 0.1702, 0.3329, 0.9988], ["Si", 0.3351, 0.667, 0.9984], ["Si", 0.3413, 0.1689, 0.0004], ["Si", 0.5067, 0.5009, 0.9981], ["Si", 0.6687, 0.8284, 0.999], ["Si", 0.5036, 0.9984, 0.9999], ["Si", 0.672, 0.3355, 0.001], ["Si", 0.8391, 0.6702, 0.9999], ["Si", 0.8368, 0.167, 0.0017], ["C", 0.1679, 0.6654, 0.0137], ["C", 0.3363, 0.999, 0.014], ["C", 0.1723, 0.1679, 0.0137], ["C", 0.3383, 0.5002, 0.0126], ["C", 0.5039, 0.8322, 0.0139], ["C", 0.5048, 0.3359, 0.0145], ["C", 0.67, 0.6655, 0.0142], ["C", 0.8363, 0.9982, 0.0131], ["C", 0.6692, 0.1662, 0.015], ["C", 0.839, 0.5021, 0.0143], ["C", 0.0057, 0.8352, 0.0142], ["C", 0.0037, 0.3329, 0.0147], ["Si", 0.1666, 0.6664, 0.0572], ["Si", 0.3335, 0.9994, 0.0575], ["Si", 0.1676, 0.1669, 0.0574], ["Si", 0.3345, 0.5002, 0.0568], ["Si", 0.5006, 0.8329, 0.0574], ["Si", 0.5007, 0.3343, 0.0578], ["Si", 0.6667, 0.6662, 0.0576], ["Si", 0.8335, 0.9992, 0.0574], ["Si", 0.6669, 0.1665, 0.0581], ["Si", 0.8348, 0.5007, 0.0576], ["Si", 0.0013, 0.8336, 0.0575], ["Si", 0.0008, 0.3339, 0.0578], ["C", 0.1667, 0.5, 0.0721], ["C", 0.3333, 0.8333, 0.0721], ["C", 0.1667, 1.0, 0.0721], ["C", 0.3333, 0.3333, 0.0721], ["C", 0.5, 0.6667, 0.0721], ["C", 0.5, 0.1667, 0.0721], ["C", 0.6667, 0.5, 0.0721], ["C", 0.8333, 0.8333, 0.0721], ["C", 0.6667, 1.0, 0.0721], ["C", 0.8333, 0.3333, 0.0721], ["C", 0.0, 0.6667, 0.0721], ["C", 0.0, 0.1667, 0.0721], ["Si", 0.1667, 0.5, 0.1156], ["Si", 0.3333, 0.8333, 0.1156], ["Si", 0.1667, 1.0, 0.1156], ["Si", 0.3333, 0.3333, 0.1156], ["Si", 0.5, 0.6667, 0.1156], ["Si", 0.5, 0.1667, 0.1156], ["Si", 0.6667, 0.5, 0.1156], ["Si", 0.8333, 0.8333, 0.1156], ["Si", 0.6667, 1.0, 0.1156], ["Si", 0.8333, 0.3333, 0.1156], ["Si", 0.0, 0.6667, 0.1156], ["Si", 0.0, 0.1667, 0.1156], ["C", 0.1667, 0.6667, 0.1301], ["C", 0.3333, 0.0, 0.1301], ["C", 0.1667, 0.1667, 0.1301], ["C", 0.3333, 0.5, 0.1301], ["C", 0.5, 0.8333, 0.1301], ["C", 0.5, 0.3333, 0.1301], ["C", 0.6667, 0.6667, 0.1301], ["C", 0.8333, 0.0, 0.1301], ["C", 0.6667, 0.1667, 0.1301], ["C", 0.8333, 0.5, 0.1301], ["C", 0.0, 0.8333, 0.1301], ["C", 0.0, 0.3333, 0.1301], ["Si", 0.1667, 0.6667, 0.1734], ["Si", 0.3333, 0.0, 0.1734], ["Si", 0.1667, 0.1667, 0.1734], ["Si", 0.3333, 0.5, 0.1734], ["Si", 0.5, 0.8333, 0.1734], ["Si", 0.5, 0.3333, 0.1734], ["Si", 0.6667, 0.6667, 0.1734], ["Si", 0.8333, 0.0, 0.1734], ["Si", 0.6667, 0.1667, 0.1734], ["Si", 0.8333, 0.5, 0.1734], ["Si", 0.0, 0.8333, 0.1734], ["Si", 0.0, 0.3333, 0.1734], ["C", 1.0, 0.5, 0.1877], ["C", 0.1667, 0.8333, 0.1877], ["C", 0.0, 0.0, 0.1877], ["C", 0.1667, 0.3333, 0.1877], ["C", 0.3333, 0.6667, 0.1877], ["C", 0.3333, 0.1667, 0.1877], ["C", 0.5, 0.5, 0.1877], ["C", 0.6667, 0.8333, 0.1877], ["C", 0.5, 1.0, 0.1877], ["C", 0.6667, 0.3333, 0.1877], ["C", 0.8333, 0.6667, 0.1877], ["C", 0.8333, 0.1667, 0.1877], ["Si", 1.0, 0.5, 0.2312], ["Si", 0.1667, 0.8333, 0.2312], ["Si", 0.0, 0.0, 0.2312], ["Si", 0.1667, 0.3333, 0.2312], ["Si", 0.3333, 0.6667, 0.2312], ["Si", 0.3333, 0.1667, 0.2312], ["Si", 0.5, 0.5, 0.2312], ["Si", 0.6667, 0.8333, 0.2312], ["Si", 0.5, 1.0, 0.2312], ["Si", 0.6667, 0.3333, 0.2312], ["Si", 0.8333, 0.6667, 0.2312], ["Si", 0.8333, 0.1667, 0.2312], ["C", 0.1667, 0.6667, 0.2457], ["C", 0.3333, 0.0, 0.2457], ["C", 0.1667, 0.1667, 0.2457], ["C", 0.3333, 0.5, 0.2457], ["C", 0.5, 0.8333, 0.2457], ["C", 0.5, 0.3333, 0.2457], ["C", 0.6667, 0.6667, 0.2457], ["C", 0.8333, 0.0, 0.2457], ["C", 0.6667, 0.1667, 0.2457], ["C", 0.8333, 0.5, 0.2457], ["C", 0.0, 0.8333, 0.2457], ["C", 0.0, 0.3333, 0.2457], ["H", 0.1667, 0.6667, 0.2702], ["H", 0.3333, 0.0, 0.2702], ["H", 0.1667, 0.1667, 0.2702], ["H", 0.3333, 0.5, 0.2702], ["H", 0.5, 0.8333, 0.2702], ["H", 0.5, 0.3333, 0.2702], ["H", 0.6667, 0.6667, 0.2702], ["H", 0.8333, 0.0, 0.2702], ["H", 0.6667, 0.1667, 0.2702], ["H", 0.8333, 0.5, 0.2702], ["H", 0.0, 0.8333, 0.2702], ["H", 0.0, 0.3333, 0.2702], ["O", 0.3281, 0.6724, 0.6666], ["Zr", 0.2148, 0.7684, 0.8755], ["N", 0.6869, 0.8407, 0.6708], ["Zr", 0.6815, 0.677, 0.6962], ["O", 0.5062, 0.1082, 0.7868], ["Al", 0.9809, 0.657, 0.6863], ["O", 0.6894, 0.9844, 0.9067], ["O", 0.68, 0.0542, 0.7255], ["N", 0.705, 0.5112, 0.9119], ["O", 0.4, 0.2302, 0.84], ["O", 0.9714, 0.9002, 0.7931], ["O", 0.1331, 0.2232, 0.7868], ["Zr", 0.9345, 0.0611, 0.8158], ["O", 0.0095, 0.6558, 0.9106], ["O", 0.3091, 0.1388, 0.6672], ["O", 0.6598, 0.8049, 0.9609], ["Zr", 0.7679, 0.1668, 0.8789], ["Zr", 0.166, 0.627, 0.7516], ["O", 0.6441, 0.2102, 0.9093], ["O", 0.1433, 0.823, 0.6657], ["N", 0.1735, 0.8323, 0.9578], ["Zr", 0.5714, 0.8381, 0.7476], ["N", 0.0434, 0.6558, 0.8436], ["O", 0.9966, 0.3868, 0.7736], ["O", 0.9942, 0.6723, 0.7701], ["Zr", 0.3835, 0.5855, 0.8733], ["O", 0.1114, 0.1171, 0.8536], ["O", 0.365, 0.7441, 0.8497], ["Al", 0.2601, 0.0978, 0.8692], ["O", 0.1888, 0.4871, 0.8271], ["O", 0.3743, 0.183, 0.9024], ["N", 0.5098, 0.6312, 0.7267], ["O", 0.659, 0.3371, 0.6661], ["Zr", 0.6385, 0.201, 0.6984], ["Zr", 0.2909, 0.9246, 0.7031], ["Al", 0.1025, 0.312, 0.7523], ["N", 0.5149, 0.0064, 0.9601], ["O", 0.5268, 0.5022, 0.9593], ["O", 0.8392, 0.6699, 0.6647], ["Zr", 0.5311, 0.3407, 0.9296], ["N", 0.8399, 0.6738, 0.9602], ["Al", 0.808, 0.5258, 0.757], ["Zr", 0.8476, 0.5706, 0.8749], ["O", 0.3925, 0.8964, 0.9049], ["N", 0.4632, 0.5581, 0.829], ["O", 0.9864, 0.516, 0.667], ["O", 0.5083, 0.5247, 0.6676], ["Zr", 0.2941, 0.3479, 0.8214], ["O", 0.8512, 0.6441, 0.7198], ["Zr", 0.0005, 0.8487, 0.9326], ["Zr", 0.4995, 0.8174, 0.9326], ["Zr", 0.3365, 0.1721, 0.7573], ["O", 0.2356, 0.7345, 0.7949], ["O", 0.1642, 0.9349, 0.8969], ["Zr", 0.9782, 0.4405, 0.8236], ["O", 0.763, 0.6367, 0.8439], ["O", 0.1154, 0.7173, 0.7161], ["O", 0.2667, 0.368, 0.8734], ["Al", 0.4149, 0.4819, 0.7552], ["O", 0.2765, 0.9589, 0.8423], ["N", 0.4418, 0.3625, 0.7833], ["N", 0.1909, 0.3403, 0.6677], ["N", 0.6833, 0.3371, 0.9615], ["Al", 0.7194, 0.8568, 0.8851], ["N", 0.9633, 0.2541, 0.9035], ["O", 0.9912, 0.0264, 0.6673], ["N", 0.785, 0.0792, 0.7904], ["O", 0.998, 0.1684, 0.7242], ["O", 0.8003, 0.1693, 0.6681], ["Al", 0.678, 0.1683, 0.9464], ["O", 0.5943, 0.082, 0.8422], ["Al", 0.6406, 0.9649, 0.8206], ["O", 0.7482, 0.3557, 0.7332], ["O", 0.4845, 0.0136, 0.6697], ["Al", 0.6772, 0.6619, 0.9343], ["Al", 0.4578, 0.1097, 0.8273], ["O", 0.7187, 0.6212, 0.7713], ["Zr", 0.634, 0.5182, 0.8097], ["N", 0.9987, 0.4858, 0.9576], ["Al", 0.8415, 0.5127, 0.9435], ["Zr", 0.8287, 0.03, 0.6968], ["Zr", 0.7431, 0.234, 0.7725], ["Al", 0.3838, 0.9092, 0.7781], ["O", 0.4506, 0.1349, 0.7232], ["N", 0.3747, 0.8357, 0.7382], ["N", 0.7657, 0.9497, 0.848], ["Zr", 0.3406, 0.0087, 0.9334], ["O", 0.8267, 0.3841, 0.8601], ["O", 0.363, 0.1781, 0.9627], ["N", 0.2921, 0.3219, 0.7305], ["O", 0.1522, 0.3239, 0.9618], ["O", 0.3102, 0.5487, 0.7739], ["Zr", 0.0961, 0.8122, 0.8103], ["Al", 0.0035, 0.3122, 0.9427], ["Zr", 0.9689, 0.8431, 0.7469], ["O", 0.1546, 0.4714, 0.7244], ["O", 0.8374, 0.1785, 0.963], ["Zr", 0.1747, 0.1741, 0.6957], ["O", 0.2452, 0.9682, 0.7802], ["N", 0.3307, 0.6757, 0.9597], ["Zr", 0.319, 0.5177, 0.6936], ["N", 0.5544, 0.6889, 0.903], ["N", 0.1519, 0.9937, 0.7247], ["N", 0.7707, 0.4102, 0.7962], ["O", 0.7969, 0.8631, 0.7286], ["O", 0.229, 0.6145, 0.9017], ["Al", 0.0776, 0.2511, 0.8742], ["O", 0.0134, 0.9975, 0.9617], ["Al", 0.3556, 0.655, 0.8109], ["O", 0.8348, 0.8081, 0.9048], ["O", 0.9618, 0.2481, 0.842], ["N", 0.5089, 0.836, 0.7928], ["Al", 0.1621, 0.6447, 0.9397]]}, "structure_after_r2scan": {"lattice_angstrom": [[9.228, 5.328, 0.0], [-9.228, 5.328, 0.0], [0.0, 0.0, 43.566]], "sites_fractional": [["Si", 0.9951, 0.5011, 0.6298], ["Si", 0.1599, 0.8323, 0.6279], ["Si", 0.9954, 0.0048, 0.6291], ["Si", 0.1673, 0.3343, 0.6296], ["Si", 0.3291, 0.6689, 0.6289], ["Si", 0.3267, 0.162, 0.6296], ["Si", 0.4976, 0.5029, 0.6292], ["Si", 0.6662, 0.8346, 0.6313], ["Si", 0.4938, 0.0007, 0.631], ["Si", 0.6624, 0.3362, 0.6286], ["Si", 0.8312, 0.6672, 0.6268], ["Si", 0.8256, 0.1695, 0.6295], ["C", 0.1625, 0.6668, 0.6144], ["C", 0.3293, 0.998, 0.6149], ["C", 0.1639, 0.1664, 0.6144], ["C", 0.3319, 0.5031, 0.6146], ["C", 0.499, 0.8361, 0.6165], ["C", 0.4939, 0.3332, 0.6157], ["C", 0.6644, 0.6682, 0.6147], ["C", 0.8288, 0.0031, 0.6153], ["C", 0.66, 0.1672, 0.6151], ["C", 0.8296, 0.4998, 0.6138], ["C", 0.9963, 0.8373, 0.6144], ["C", 0.9969, 0.3338, 0.6163], ["Si", 0.1659, 0.6663, 0.5713], ["Si", 0.3329, 0.9994, 0.5714], ["Si", 0.1662, 0.1664, 0.5713], ["Si", 0.3332, 0.5004, 0.5714], ["Si", 0.5003, 0.8342, 0.5721], ["Si", 0.4985, 0.3332, 0.5717], ["Si", 0.6659, 0.667, 0.5713], ["Si", 0.8324, 0.0005, 0.5716], ["Si", 0.6652, 0.1662, 0.5715], ["Si", 0.8326, 0.4995, 0.5709], ["Si", 0.9996, 0.8346, 0.571], ["Si", 0.9994, 0.3333, 0.572], ["C", 0.1667, 0.5, 0.5569], ["C", 0.3333, 0.8333, 0.5569], ["C", 0.1667, 1.0, 0.5569], ["C", 0.3333, 0.3333, 0.5569], ["C", 0.5, 0.6667, 0.5569], ["C", 0.5, 0.1667, 0.5569], ["C", 0.6667, 0.5, 0.5569], ["C", 0.8333, 0.8333, 0.5569], ["C", 0.6667, 1.0, 0.5569], ["C", 0.8333, 0.3333, 0.5569], ["C", 0.0, 0.6667, 0.5569], ["C", 0.0, 0.1667, 0.5569], ["Si", 0.1667, 0.5, 0.5134], ["Si", 0.3333, 0.8333, 0.5134], ["Si", 0.1667, 1.0, 0.5134], ["Si", 0.3333, 0.3333, 0.5134], ["Si", 0.5, 0.6667, 0.5134], ["Si", 0.5, 0.1667, 0.5134], ["Si", 0.6667, 0.5, 0.5134], ["Si", 0.8333, 0.8333, 0.5134], ["Si", 0.6667, 1.0, 0.5134], ["Si", 0.8333, 0.3333, 0.5134], ["Si", 0.0, 0.6667, 0.5134], ["Si", 0.0, 0.1667, 0.5134], ["C", 0.1667, 0.6667, 0.499], ["C", 0.3333, 0.0, 0.499], ["C", 0.1667, 0.1667, 0.499], ["C", 0.3333, 0.5, 0.499], ["C", 0.5, 0.8333, 0.499], ["C", 0.5, 0.3333, 0.499], ["C", 0.6667, 0.6667, 0.499], ["C", 0.8333, 0.0, 0.499], ["C", 0.6667, 0.1667, 0.499], ["C", 0.8333, 0.5, 0.499], ["C", 0.0, 0.8333, 0.499], ["C", 0.0, 0.3333, 0.499], ["Si", 0.1667, 0.6667, 0.4556], ["Si", 0.3333, 0.0, 0.4556], ["Si", 0.1667, 0.1667, 0.4556], ["Si", 0.3333, 0.5, 0.4556], ["Si", 0.5, 0.8333, 0.4556], ["Si", 0.5, 0.3333, 0.4556], ["Si", 0.6667, 0.6667, 0.4556], ["Si", 0.8333, 0.0, 0.4556], ["Si", 0.6667, 0.1667, 0.4556], ["Si", 0.8333, 0.5, 0.4556], ["Si", 0.0, 0.8333, 0.4556], ["Si", 0.0, 0.3333, 0.4556], ["C", 1.0, 0.5, 0.4413], ["C", 0.1667, 0.8333, 0.4413], ["C", 0.0, 0.0, 0.4413], ["C", 0.1667, 0.3333, 0.4413], ["C", 0.3333, 0.6667, 0.4413], ["C", 0.3333, 0.1667, 0.4413], ["C", 0.5, 0.5, 0.4413], ["C", 0.6667, 0.8333, 0.4413], ["C", 0.5, 1.0, 0.4413], ["C", 0.6667, 0.3333, 0.4413], ["C", 0.8333, 0.6667, 0.4413], ["C", 0.8333, 0.1667, 0.4413], ["Si", 1.0, 0.5, 0.3979], ["Si", 0.1667, 0.8333, 0.3979], ["Si", 0.0, 0.0, 0.3979], ["Si", 0.1667, 0.3333, 0.3979], ["Si", 0.3333, 0.6667, 0.3979], ["Si", 0.3333, 0.1667, 0.3979], ["Si", 0.5, 0.5, 0.3979], ["Si", 0.6667, 0.8333, 0.3979], ["Si", 0.5, 1.0, 0.3979], ["Si", 0.6667, 0.3333, 0.3979], ["Si", 0.8333, 0.6667, 0.3979], ["Si", 0.8333, 0.1667, 0.3979], ["C", 0.1667, 0.6667, 0.3834], ["C", 0.3333, 0.0, 0.3834], ["C", 0.1667, 0.1667, 0.3834], ["C", 0.3333, 0.5, 0.3834], ["C", 0.5, 0.8333, 0.3834], ["C", 0.5, 0.3333, 0.3834], ["C", 0.6667, 0.6667, 0.3834], ["C", 0.8333, 0.0, 0.3834], ["C", 0.6667, 0.1667, 0.3834], ["C", 0.8333, 0.5, 0.3834], ["C", 0.0, 0.8333, 0.3834], ["C", 0.0, 0.3333, 0.3834], ["H", 0.1667, 0.6667, 0.3588], ["H", 0.3333, 0.0, 0.3588], ["H", 0.1667, 0.1667, 0.3588], ["H", 0.3333, 0.5, 0.3588], ["H", 0.5, 0.8333, 0.3588], ["H", 0.5, 0.3333, 0.3588], ["H", 0.6667, 0.6667, 0.3588], ["H", 0.8333, 0.0, 0.3588], ["H", 0.6667, 0.1667, 0.3588], ["H", 0.8333, 0.5, 0.3588], ["H", 0.0, 0.8333, 0.3588], ["H", 0.0, 0.3333, 0.3588], ["Si", 0.0024, 0.4954, 0.9992], ["Si", 0.1699, 0.8311, 0.9986], ["Si", 0.0061, 0.0, 0.9995], ["Si", 0.1696, 0.3314, 0.9992], ["Si", 0.3346, 0.6655, 0.9985], ["Si", 0.3404, 0.1676, 0.0004], ["Si", 0.5057, 0.4992, 0.9984], ["Si", 0.6682, 0.8269, 0.9995], ["Si", 0.5036, 0.9974, 0.0], ["Si", 0.6711, 0.3341, 0.001], ["Si", 0.8381, 0.6688, 1.0], ["Si", 0.8367, 0.1656, 0.0019], ["C", 0.1674, 0.6641, 0.0138], ["C", 0.3361, 0.9981, 0.0139], ["C", 0.1719, 0.1665, 0.0138], ["C", 0.3377, 0.4989, 0.0127], ["C", 0.5035, 0.8311, 0.014], ["C", 0.504, 0.3343, 0.0145], ["C", 0.6694, 0.6641, 0.0144], ["C", 0.8358, 0.9971, 0.0132], ["C", 0.6693, 0.1655, 0.015], ["C", 0.8384, 0.501, 0.0143], ["C", 0.0049, 0.8339, 0.0143], ["C", 0.0034, 0.3316, 0.0149], ["Si", 0.1663, 0.6661, 0.0573], ["Si", 0.3333, 0.9991, 0.0575], ["Si", 0.1676, 0.1666, 0.0574], ["Si", 0.3344, 0.4998, 0.0569], ["Si", 0.5005, 0.8327, 0.0574], ["Si", 0.5005, 0.334, 0.0578], ["Si", 0.6666, 0.6658, 0.0576], ["Si", 0.8334, 0.999, 0.0575], ["Si", 0.6668, 0.1663, 0.0581], ["Si", 0.8346, 0.5005, 0.0577], ["Si", 0.0012, 0.8333, 0.0575], ["Si", 0.0007, 0.3336, 0.0579], ["C", 0.1667, 0.5, 0.0721], ["C", 0.3333, 0.8333, 0.0721], ["C", 0.1667, 1.0, 0.0721], ["C", 0.3333, 0.3333, 0.0721], ["C", 0.5, 0.6667, 0.0721], ["C", 0.5, 0.1667, 0.0721], ["C", 0.6667, 0.5, 0.0721], ["C", 0.8333, 0.8333, 0.0721], ["C", 0.6667, 1.0, 0.0721], ["C", 0.8333, 0.3333, 0.0721], ["C", 0.0, 0.6667, 0.0721], ["C", 0.0, 0.1667, 0.0721], ["Si", 0.1667, 0.5, 0.1156], ["Si", 0.3333, 0.8333, 0.1156], ["Si", 0.1667, 1.0, 0.1156], ["Si", 0.3333, 0.3333, 0.1156], ["Si", 0.5, 0.6667, 0.1156], ["Si", 0.5, 0.1667, 0.1156], ["Si", 0.6667, 0.5, 0.1156], ["Si", 0.8333, 0.8333, 0.1156], ["Si", 0.6667, 1.0, 0.1156], ["Si", 0.8333, 0.3333, 0.1156], ["Si", 0.0, 0.6667, 0.1156], ["Si", 0.0, 0.1667, 0.1156], ["C", 0.1667, 0.6667, 0.1301], ["C", 0.3333, 0.0, 0.1301], ["C", 0.1667, 0.1667, 0.1301], ["C", 0.3333, 0.5, 0.1301], ["C", 0.5, 0.8333, 0.1301], ["C", 0.5, 0.3333, 0.1301], ["C", 0.6667, 0.6667, 0.1301], ["C", 0.8333, 0.0, 0.1301], ["C", 0.6667, 0.1667, 0.1301], ["C", 0.8333, 0.5, 0.1301], ["C", 0.0, 0.8333, 0.1301], ["C", 0.0, 0.3333, 0.1301], ["Si", 0.1667, 0.6667, 0.1734], ["Si", 0.3333, 0.0, 0.1734], ["Si", 0.1667, 0.1667, 0.1734], ["Si", 0.3333, 0.5, 0.1734], ["Si", 0.5, 0.8333, 0.1734], ["Si", 0.5, 0.3333, 0.1734], ["Si", 0.6667, 0.6667, 0.1734], ["Si", 0.8333, 0.0, 0.1734], ["Si", 0.6667, 0.1667, 0.1734], ["Si", 0.8333, 0.5, 0.1734], ["Si", 0.0, 0.8333, 0.1734], ["Si", 0.0, 0.3333, 0.1734], ["C", 1.0, 0.5, 0.1877], ["C", 0.1667, 0.8333, 0.1877], ["C", 0.0, 0.0, 0.1877], ["C", 0.1667, 0.3333, 0.1877], ["C", 0.3333, 0.6667, 0.1877], ["C", 0.3333, 0.1667, 0.1877], ["C", 0.5, 0.5, 0.1877], ["C", 0.6667, 0.8333, 0.1877], ["C", 0.5, 1.0, 0.1877], ["C", 0.6667, 0.3333, 0.1877], ["C", 0.8333, 0.6667, 0.1877], ["C", 0.8333, 0.1667, 0.1877], ["Si", 1.0, 0.5, 0.2312], ["Si", 0.1667, 0.8333, 0.2312], ["Si", 0.0, 0.0, 0.2312], ["Si", 0.1667, 0.3333, 0.2312], ["Si", 0.3333, 0.6667, 0.2312], ["Si", 0.3333, 0.1667, 0.2312], ["Si", 0.5, 0.5, 0.2312], ["Si", 0.6667, 0.8333, 0.2312], ["Si", 0.5, 1.0, 0.2312], ["Si", 0.6667, 0.3333, 0.2312], ["Si", 0.8333, 0.6667, 0.2312], ["Si", 0.8333, 0.1667, 0.2312], ["C", 0.1667, 0.6667, 0.2457], ["C", 0.3333, 0.0, 0.2457], ["C", 0.1667, 0.1667, 0.2457], ["C", 0.3333, 0.5, 0.2457], ["C", 0.5, 0.8333, 0.2457], ["C", 0.5, 0.3333, 0.2457], ["C", 0.6667, 0.6667, 0.2457], ["C", 0.8333, 0.0, 0.2457], ["C", 0.6667, 0.1667, 0.2457], ["C", 0.8333, 0.5, 0.2457], ["C", 0.0, 0.8333, 0.2457], ["C", 0.0, 0.3333, 0.2457], ["H", 0.1667, 0.6667, 0.2702], ["H", 0.3333, 0.0, 0.2702], ["H", 0.1667, 0.1667, 0.2702], ["H", 0.3333, 0.5, 0.2702], ["H", 0.5, 0.8333, 0.2702], ["H", 0.5, 0.3333, 0.2702], ["H", 0.6667, 0.6667, 0.2702], ["H", 0.8333, 0.0, 0.2702], ["H", 0.6667, 0.1667, 0.2702], ["H", 0.8333, 0.5, 0.2702], ["H", 0.0, 0.8333, 0.2702], ["H", 0.0, 0.3333, 0.2702], ["O", 0.3257, 0.6681, 0.6666], ["Zr", 0.2155, 0.7633, 0.8758], ["N", 0.6866, 0.8366, 0.6709], ["Zr", 0.6811, 0.6714, 0.6954], ["O", 0.5093, 0.1033, 0.7874], ["Al", 0.9829, 0.654, 0.6861], ["O", 0.6892, 0.9788, 0.9068], ["O", 0.6818, 0.0519, 0.7258], ["N", 0.7055, 0.5078, 0.9119], ["O", 0.3962, 0.2215, 0.8398], ["O", 0.9731, 0.8951, 0.794], ["O", 0.1342, 0.2186, 0.7872], ["Zr", 0.9368, 0.0556, 0.8168], ["O", 0.0093, 0.6511, 0.9108], ["O", 0.311, 0.1373, 0.6672], ["O", 0.6583, 0.8019, 0.9614], ["Zr", 0.769, 0.1607, 0.8793], ["Zr", 0.1684, 0.6206, 0.7517], ["O", 0.6499, 0.2081, 0.9094], ["O", 0.141, 0.8204, 0.6658], ["N", 0.172, 0.828, 0.9579], ["Zr", 0.5687, 0.8298, 0.747], ["N", 0.0448, 0.6491, 0.8435], ["O", 0.9983, 0.3811, 0.7733], ["O", 0.9985, 0.6694, 0.7693], ["Zr", 0.3851, 0.5812, 0.8737], ["O", 0.1092, 0.1091, 0.855], ["O", 0.366, 0.7377, 0.8498], ["Al", 0.2587, 0.0898, 0.8695], ["O", 0.1896, 0.4819, 0.8265], ["O", 0.3775, 0.1773, 0.902], ["N", 0.5086, 0.6242, 0.7263], ["O", 0.6574, 0.3338, 0.6663], ["Zr", 0.6377, 0.1971, 0.6982], ["Zr", 0.2905, 0.9159, 0.7028], ["Al", 0.1029, 0.3034, 0.7523], ["N", 0.5153, 0.0045, 0.9602], ["O", 0.5262, 0.499, 0.9596], ["O", 0.8396, 0.6667, 0.6646], ["Zr", 0.5309, 0.3381, 0.9296], ["N", 0.8389, 0.6707, 0.9603], ["Al", 0.8128, 0.5221, 0.7563], ["Zr", 0.8476, 0.5639, 0.8747], ["O", 0.3919, 0.8914, 0.9053], ["N", 0.4642, 0.5524, 0.8292], ["O", 0.9852, 0.5117, 0.6667], ["O", 0.5064, 0.521, 0.6675], ["Zr", 0.2981, 0.3451, 0.8213], ["O", 0.8569, 0.6433, 0.7196], ["Zr", 0.9991, 0.8461, 0.9331], ["Zr", 0.4992, 0.8137, 0.9333], ["Zr", 0.3368, 0.1645, 0.7576], ["O", 0.2395, 0.7306, 0.7949], ["O", 0.1637, 0.9302, 0.8973], ["Zr", 0.9791, 0.4323, 0.8236], ["O", 0.7621, 0.6282, 0.8437], ["O", 0.1222, 0.7054, 0.7147], ["O", 0.268, 0.3643, 0.8732], ["Al", 0.4148, 0.475, 0.7548], ["O", 0.277, 0.952, 0.843], ["N", 0.4442, 0.3587, 0.7832], ["N", 0.1887, 0.3342, 0.6682], ["N", 0.6825, 0.3347, 0.9615], ["Al", 0.7181, 0.851, 0.8853], ["N", 0.9644, 0.2494, 0.904], ["O", 0.9906, 0.0228, 0.6674], ["N", 0.791, 0.0819, 0.792], ["O", 0.9976, 0.1584, 0.7248], ["O", 0.8001, 0.1646, 0.6681], ["Al", 0.6785, 0.1667, 0.9468], ["O", 0.5944, 0.0765, 0.8428], ["Al", 0.6426, 0.9622, 0.8207], ["O", 0.7489, 0.3532, 0.7328], ["O", 0.4836, 0.0091, 0.6697], ["Al", 0.6772, 0.6587, 0.9348], ["Al", 0.4577, 0.1034, 0.8279], ["O", 0.7253, 0.6204, 0.7707], ["Zr", 0.6381, 0.5139, 0.8086], ["N", 0.9974, 0.4832, 0.958], ["Al", 0.8406, 0.5095, 0.9436], ["Zr", 0.8284, 0.0266, 0.6967], ["Zr", 0.7452, 0.2295, 0.7722], ["Al", 0.387, 0.9053, 0.7783], ["O", 0.45, 0.1282, 0.7235], ["N", 0.3764, 0.8317, 0.7382], ["N", 0.7656, 0.9445, 0.8483], ["Zr", 0.3399, 0.0045, 0.9338], ["O", 0.8279, 0.378, 0.8599], ["O", 0.3617, 0.1746, 0.9625], ["N", 0.2914, 0.3139, 0.7306], ["O", 0.1518, 0.3226, 0.9622], ["O", 0.3149, 0.5458, 0.7739], ["Zr", 0.0979, 0.8049, 0.8101], ["Al", 0.0036, 0.3103, 0.9432], ["Zr", 0.9635, 0.8395, 0.7476], ["O", 0.1553, 0.463, 0.7249], ["O", 0.8372, 0.1768, 0.9633], ["Zr", 0.176, 0.1677, 0.6957], ["O", 0.2494, 0.9646, 0.7809], ["N", 0.3297, 0.6746, 0.9598], ["Zr", 0.3166, 0.5128, 0.6931], ["N", 0.5545, 0.6844, 0.9035], ["N", 0.1509, 0.9842, 0.7251], ["N", 0.7739, 0.4075, 0.7955], ["O", 0.7922, 0.8569, 0.7284], ["O", 0.2293, 0.6103, 0.902], ["Al", 0.0799, 0.2464, 0.8748], ["O", 0.0121, 0.9945, 0.9619], ["Al", 0.3579, 0.6505, 0.8109], ["O", 0.8345, 0.8047, 0.9051], ["O", 0.9663, 0.2436, 0.843], ["N", 0.513, 0.8317, 0.7927], ["Al", 0.1603, 0.6423, 0.9399]]}, "definitions": "The barrier for holes is the channel's valence edge less the insulator's, and that for electrons is the insulator's conduction edge less the channel's. By our own rule, the glass's valence edge passes over one filled level for every 20 anions, which in oxides usually puts it 0.2 to 0.7 eV under the highest, and with nitrogen can put it further. Its conduction edge passes over up to as many empty levels that are spread over fewer than ten atoms.", "run_times": ["r²SCAN and HSE06 on the channel's crystal (8 atoms): 8 s on 16 vCPUs (Intel Xeon).", "melt, quench and vibrations of the glass with PET-MAD, 6 runs (110 atoms): 2,442 to 2,514 s each on 4 vCPUs (AMD EPYC).", "r²SCAN relaxation of the glass in the DFT code, 6 runs (110 atoms): 165 to 437 s each on 16 vCPUs (AMD EPYC).", "levels of the glass in the DFT code, once with HSE06 and twice with dielectric-dependent PBE0, 6 runs (110 atoms): 210 to 384 s each on 16 vCPUs (AMD EPYC, Intel Xeon).", "melt and quench of the insulator on the channel with PET-MAD, 10 runs (281 atoms): 1,113 to 1,869 s each on 16 vCPUs (AMD EPYC).", "r²SCAN relaxation of the stack in the DFT code, 10 runs (377 atoms): 162 to 458 s each on 16 vCPUs (Intel Xeon)."]}